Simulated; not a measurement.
{"what": "The passage of one Pt atom through monolayer 1H-MoS₂ with two S vacancies, one in each face and as close as they can be, at 6% biaxial tension.", "series": ["Metals through monolayer 1H-MoS₂ with two S vacancies, one in each face and as close as they can be, at 6% biaxial tension (the metal changes)", "Pt through monolayer 1H-MoS₂ with two S vacancies, one in each face and as close as they can be, under biaxial tension (the strain changes)"], "method": "Plane-wave PAW DFT in our DFT code, with a smooth cutoff about 570 eV, Gaussian smearing of 0.01 eV, a dipole correction and a search for lower electronic states at each minimum and top. Structures, and every value that names no other method, are from r²SCAN+rVV10 on Γ alone, at its own lattice constant. The values of HSE06+rVV10, rev-vdW-DF2, RPBE are single points at those structures, and not their own minima or saddles. HSE06's rVV10 has our DFT code's own fitted damping. RPBE has no dispersion. Each value under energies includes the change that r²SCAN+rVV10 gave on a Γ-centred 3×3 k-mesh. The periodic cell is neutral, with one guest, and the sheet free-standing, with no substrate, metal film or field. Energies are static, with no zero-point or thermal terms, and with collinear spin and no spin–orbit coupling.", "search": "The learned potential PET-MAD-S 1.6 proposed the structures: it dropped the atom on up to ten spots of each face (or of one, where they're alike) and put it at 16 random places in the sheet, all within 2.5 Å of the defect's middle, and relaxed 1 way through, of which 1 had its minima relaxed in DFT. The minima and tops given here were then relaxed in r²SCAN+rVV10, with every atom free and the cell fixed, the tops by a climbing elastic band. The atom was also dropped into the widest channel in r²SCAN+rVV10 itself. The path is the lowest over all those hops, which may be joined through copies by symmetry. Hops that looked far lower than the highest weren't climbed. No path was tried on which the atom stays behind in place of one of the sheet's, so a lower route may exist.", "lab_check": "The barriers are unchecked, as we found no measured one for a metal's passage through a known opening. Against related measurements, mostly on supported sheets or bulk crystals, r²SCAN+rVV10 missed two of our marks. Taking a top under the free atom's energy plus 0.3 eV as passable, it gave 4 of 5 reported outcomes (3 of them inferred with DFT's help), but not the only one that was blocked, Au at bilayer silica. For K on graphene it gave a binding 46% (0.46 eV) stronger, and a height just over 7% lower, than those on graphite, against marks of 25% and 7%. It met our marks on 6 bond lengths in graphene's holes (1.2% off on average; 4 are EXAFS fits of N-doped carbon powders) and on adatoms' sites and magnetism (5 of 6 right, but not Co's site).", "known_errors": "The search can miss a lower path or minimum. A second one, with other random starts and twice the effort, moved 5 of 58 random cases' barriers by over 0.1 eV: one down by 0.4 eV (53%), and four up by 8 to 14%. Another learned potential led DFT to a barrier over 0.1 eV lower in 2 of 27 (by 4 to 5%), and to such a deeper minimum in 1 of 28 (by 7% of its binding). Cells about twice as large moved 10 barriers by 0.05 eV on average (1.5% of their mean, but 45% of the smallest), and their binding energies by up to 7%, though the cases that depend most on the k-mesh weren't among them. In 4 cases VASP, on the same structures, differed by up to 0.02 eV in the barrier (at most 8%) and up to 0.13 eV in the binding energy (29% of that one).", "definitions": "A minimum counts if the guest has pulled none of the sheet's atoms from its place and lies within 3.3 Å of the defect's axis, or else only where no other was found. A landing is the lowest such one that an atom dropped from that side relaxed into, which can lie within the sheet, or at which the proposed paths stopped at over 2.1 Å from the middle on that side, if the way from there has the same top. A barrier is the path's top over that landing, so it leaves out the energy to get away again afterwards. The binding energy is the free atom's and the empty sheet's, less that of the deepest minimum that counts, which needn't lie on the path. A height is over the sheet's middle plane, as that lies about the atom. The solid metal is fcc Pt.", "empty_sheet": {"cell": "Mo27S52", "unstrained_lattice_constant_A": 3.172, "faces_are_alike": true, "widest_straight_channel_radius_to_the_nuclei_A": 1.88, "cell_moment_muB": {"r²SCAN+rVV10": 0.0, "HSE06+rVV10": 0.0, "rev-vdW-DF2": 0.0, "RPBE": 0.0}, "highest_filled_and_lowest_empty_level_from_the_upper_vacuum_eV": {"r²SCAN+rVV10": [-5.77, -5.45], "HSE06+rVV10": [-6.1, -5.48]}, "about": "This is the lowest form that was found from starts near the plain cut. One whose atoms have hopped to other sites could be lower.", "largest_move_as_the_opening_relaxed_A": 0.12}, "free_atom_moment_muB": {"r²SCAN+rVV10": 2.0, "HSE06+rVV10": 2.0, "rev-vdW-DF2": 2.0, "RPBE": 2.0}, "outcome": "In r²SCAN+rVV10 the opening holds the atom 3.7 eV more tightly than the perfect sheet does, so getting away costs more than passing.", "energies": {"barrier_from_above_eV": {"r²SCAN+rVV10": 0.0, "HSE06+rVV10": 0.0, "rev-vdW-DF2": 0.0, "RPBE": 0.0}, "binding_energy_eV": {"r²SCAN+rVV10": 7.27, "HSE06+rVV10": 7.41, "rev-vdW-DF2": 6.74, "RPBE": 5.29}, "top_over_the_free_atom_eV": {"r²SCAN+rVV10": -7.26, "HSE06+rVV10": -7.44, "rev-vdW-DF2": -6.7, "RPBE": -5.35}, "top_over_the_deepest_minimum_eV": {"r²SCAN+rVV10": 0.01, "HSE06+rVV10": -0.03, "rev-vdW-DF2": 0.05, "RPBE": -0.05}, "deepest_minimum_over_the_solid_metal_eV": {"r²SCAN+rVV10": -1.16}, "top_over_the_solid_metal_eV": {"r²SCAN+rVV10": -1.15}, "deepest_minimum_over_an_adatom_on_the_perfect_sheet_eV": {"r²SCAN+rVV10": -3.73, "HSE06+rVV10": -4.12, "rev-vdW-DF2": -3.25, "RPBE": -2.73}, "top_over_an_adatom_on_the_perfect_sheet_eV": {"r²SCAN+rVV10": -3.72, "HSE06+rVV10": -4.15, "rev-vdW-DF2": -3.2, "RPBE": -2.79}}, "agreement": {"barrier_from_above": "The 4 functionals span 0.00 eV, and agree on the sign.", "binding_energy": "The 4 functionals span 2.12 eV (29% of r²SCAN+rVV10's value), and agree on the sign.", "top_over_the_free_atom": "The 4 functionals span 2.09 eV (29% of r²SCAN+rVV10's value), and agree on the sign."}, "landing_from_above": {"height_A": 0.47, "nearest_neighbours_A": {"Mo": [2.4, 2.4, 2.45]}, "guest_hirshfeld_moment_muB": 0.13, "guest_bader_charge_e": -0.81, "largest_move_of_a_sheet_atom_A": 0.53, "cell_moment_muB": {"r²SCAN+rVV10": 0.0, "HSE06+rVV10": 0.0, "rev-vdW-DF2": 2.0, "RPBE": 2.0}, "about_the_moments": "On the finer k-mesh r²SCAN+rVV10 gives the cell 2.0 μB, so these moments, and the splitting of any levels, come partly from the coarser one.", "highest_filled_and_lowest_empty_level_from_the_upper_vacuum_eV": {"r²SCAN+rVV10": [-5.85, -5.63], "HSE06+rVV10": [-6.16, -5.51]}}, "deepest_minimum": {"height_A": 0.0, "nearest_neighbours_A": {"Mo": [2.38, 2.38, 2.41]}, "guest_hirshfeld_moment_muB": 0.02, "guest_bader_charge_e": -0.84, "largest_move_of_a_sheet_atom_A": 0.55, "cell_moment_muB": {"r²SCAN+rVV10": 2.0, "HSE06+rVV10": 4.0, "rev-vdW-DF2": 0.0, "RPBE": 2.0}, "about_the_moments": "On the finer k-mesh r²SCAN+rVV10 gives the cell 1.57 μB, so these moments, and the splitting of any levels, come partly from the coarser one.", "highest_filled_and_lowest_empty_level_from_the_upper_vacuum_eV": {"r²SCAN+rVV10": [-5.85, -5.76], "HSE06+rVV10": [-6.16, -5.6]}}, "top_of_the_path": {"height_A": 0.47, "nearest_neighbours_A": {"Mo": [2.4, 2.4, 2.45]}, "guest_hirshfeld_moment_muB": 0.13, "guest_bader_charge_e": -0.81, "largest_move_of_a_sheet_atom_A": 0.53, "cell_moment_muB": {"r²SCAN+rVV10": 0.0, "HSE06+rVV10": 0.0, "rev-vdW-DF2": 2.0, "RPBE": 2.0}, "about_the_moments": "On the finer k-mesh r²SCAN+rVV10 gives the cell 2.0 μB, so these moments, and the splitting of any levels, come partly from the coarser one.", "highest_filled_and_lowest_empty_level_from_the_upper_vacuum_eV": {"r²SCAN+rVV10": [-5.85, -5.63], "HSE06+rVV10": [-6.16, -5.51]}, "energy_of_bending_the_sheet_alone_eV": 0.62}, "path": {"about": "From above to below, in r²SCAN+rVV10, without the finer mesh. Energies count from the landing from above, and the images' include the smearing's entropy.", "steps": [{"minimum_eV": 0.0, "height_A": 0.47, "nearest_neighbours_A": {"Mo": [2.4, 2.4, 2.45]}}, {"hop": "climbed", "top_eV": -0.01, "images_height_A": [0.47, 0.35, -0.04, -0.34, -0.47], "images_eV": [0.0, 0.01, -0.04, 0.01, 0.0], "images_cell_moment_muB": [0.0, 0.0, 0.0, 0.0, 0.0]}, {"minimum_eV": 0.0, "height_A": -0.47, "nearest_neighbours_A": {"Mo": [2.4, 2.4, 2.45]}}], "crosses_this_far_from_the_axis_A": 0.0}, "structures": {"about": "Cartesian positions in Å, from r²SCAN+rVV10, of the guest and of 24 of the sheet's atoms about its way.", "cell": [[15.132, 8.737, 0.0], [-15.132, 8.737, 0.0], [0.0, 0.0, 17.0]], "empty": ["Mo 3.30 -1.90 0.00", "Mo 1.60 0.91 0.00", "S 3.27 0.02 1.50", "S 3.27 0.02 -1.50", "Mo 5.02 0.98 0.00", "Mo -1.61 0.93 0.00", "Mo -3.36 3.86 0.00", "S -1.65 2.82 1.50", "S -1.65 2.82 -1.50", "Mo 0.00 3.81 0.00", "S 1.65 2.81 1.50", "S 1.65 2.81 -1.50", "Mo 3.35 3.85 0.00", "Mo -1.66 -4.83 0.00", "Mo -3.30 -1.90 0.00", "S -1.61 -2.84 1.50", "S -1.61 -2.84 -1.50", "Mo 1.66 -4.83 0.00", "Mo 0.01 -1.84 0.00", "S 1.62 -2.84 1.50", "S 1.62 -2.84 -1.50", "Mo -5.02 0.98 0.00", "S -3.27 0.02 1.50", "S -3.27 0.02 -1.50"], "landing_from_above": ["Pt 0.02 -0.02 0.47", "Mo 3.41 -1.97 0.02", "Mo 2.02 1.22 -0.03", "S 3.48 0.02 1.50", "S 3.48 -0.01 -1.50", "Mo 5.15 0.98 -0.01", "Mo -2.06 1.19 0.03", "Mo -3.41 3.98 0.01", "S -1.74 3.04 1.53", "S -1.74 3.02 -1.51", "Mo 0.01 3.92 0.00", "S 1.77 3.03 1.52", "S 1.75 3.05 -1.54", "Mo 3.42 3.99 -0.01", "Mo -1.74 -4.96 -0.01", "Mo -3.39 -1.97 0.00", "S -1.74 -3.05 1.52", "S -1.77 -3.04 -1.54", "Mo 1.73 -4.95 -0.01", "Mo -0.05 -2.36 -0.03", "S 1.72 -3.03 1.50", "S 1.75 -3.01 -1.50", "Mo -5.15 0.96 0.01", "S -3.50 -0.02 1.53", "S -3.49 0.00 -1.51"], "deepest_minimum": ["Pt -0.04 -0.02 0.00", "Mo 3.39 -1.97 0.00", "Mo 2.05 1.18 0.00", "S 3.49 -0.01 1.52", "S 3.49 -0.01 -1.51", "Mo 5.15 0.96 0.00", "Mo -2.05 1.24 0.00", "Mo -3.41 4.01 0.00", "S -1.75 3.05 1.53", "S -1.75 3.05 -1.53", "Mo -0.01 3.92 0.00", "S 1.74 3.02 1.51", "S 1.74 3.02 -1.51", "Mo 3.40 3.98 0.00", "Mo -1.74 -4.94 0.00", "Mo -3.42 -1.97 0.00", "S -1.75 -3.02 1.50", "S -1.75 -3.02 -1.51", "Mo 1.76 -4.96 0.00", "Mo 0.05 -2.40 0.00", "S 1.77 -3.04 1.53", "S 1.77 -3.04 -1.53", "Mo -5.15 0.96 0.00", "S -3.49 -0.01 1.50", "S -3.49 -0.01 -1.51"], "top_of_the_path": ["Pt 0.02 -0.02 0.47", "Mo 3.41 -1.97 0.02", "Mo 2.02 1.22 -0.03", "S 3.48 0.02 1.50", "S 3.48 -0.01 -1.50", "Mo 5.15 0.98 -0.01", "Mo -2.06 1.19 0.03", "Mo -3.41 3.98 0.01", "S -1.74 3.04 1.53", "S -1.74 3.02 -1.51", "Mo 0.01 3.92 0.00", "S 1.77 3.03 1.52", "S 1.75 3.05 -1.54", "Mo 3.42 3.99 -0.01", "Mo -1.74 -4.96 -0.01", "Mo -3.39 -1.97 0.00", "S -1.74 -3.05 1.52", "S -1.77 -3.04 -1.54", "Mo 1.73 -4.95 -0.01", "Mo -0.05 -2.36 -0.03", "S 1.72 -3.03 1.50", "S 1.75 -3.01 -1.50", "Mo -5.15 0.96 0.01", "S -3.50 -0.02 1.53", "S -3.49 0.00 -1.51"]}, "run_times": ["relaxation with r²SCAN+rVV10 in our DFT code (3 atoms): 6 s on 8 vCPUs (AMD EPYC).", "starting structures, relaxed by the learned potential PET-MAD-S 1.6 (79 atoms): 60 s on 4 vCPUs (AMD EPYC).", "r²SCAN+rVV10 relaxations in our DFT code, with searches for lower electronic states, 17 runs (79 to 80 atoms): 336 to 2,467 s each on 16 vCPUs (AMD EPYC, Intel Xeon).", "a search for resting places and paths, by the learned potential PET-MAD-S 1.6 (80 atoms): 172 s on 8 vCPUs (AMD EPYC).", "r²SCAN+rVV10 climbing elastic band in our DFT code, with a search for lower electronic states at its top, 3 runs (80 atoms): 1,087 to 1,519 s each on 16 vCPUs (AMD EPYC).", "single points in our DFT code, with searches for lower electronic states, by r²SCAN+rVV10, rev-vdW-DF2, RPBE, 4 runs (1 to 80 atoms): 229 to 3,278 s each on 16 vCPUs (AMD EPYC, Intel Xeon).", "HSE06+rVV10 single point in our DFT code, started from r²SCAN+rVV10's, with searches for lower electronic states, 2 runs (80 atoms): 76 to 84 s each on one H100.", "single points in our DFT code, with searches for lower electronic states, by r²SCAN+rVV10 (79 atoms): 677 s on 16 vCPUs (Intel Xeon).", "HSE06+rVV10 single point in our DFT code, started from r²SCAN+rVV10's, with searches for lower electronic states, 2 runs (1 to 79 atoms): 45 to 92 s each on one H200.", "r²SCAN+rVV10 relaxation of the solid metal in our DFT code (1 atoms): 10 s on 8 vCPUs (AMD EPYC)."]}